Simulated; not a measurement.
{"property": "capture of carriers at a defect's level", "host": "wurtzite AlN", "formula": "AlN", "space_group": "P6_3mc", "defect": "Si on a site of Al next to Si on a site of Al", "symbol": "Si_Al–Si_Al", "level": "(+2/+1)", "series": ["Capture at the levels of Si_Al–Si_Al in wurtzite AlN", "Capture at the (+2/+1) level of Si_Al in wurtzite AlN, alone and with a neighbouring defect"], "method": "Every value is calculated by DFT, and not measured, in our plane-wave PAW DFT code. Each is under its method's name: the screened hybrid HSE06; DD-r²SCAN, which is r²SCAN with a share of 1/ε∞ = 0.236 of unscreened exact exchange; the middle-range hybrid HISS; or plain r²SCAN, whose gap is too narrow. The cell has 160 sites, on r²SCAN's lattice, with one mean-value k-point and smooth cutoffs centred on 480 eV (HSE06 and HISS) and 510 eV (DD-r²SCAN and r²SCAN). Each charge's start came from a search of many sites, shapes and spins in r²SCAN and HSE06, on an earlier build. HSE06 relaxed those starts. To find two states that a downhill path joins, one charge's structure is then given the other charge and relaxed. Each method relaxed both states at those spins, and followed each along the line through the minima, with closed shells kept unpolarised. Lower electronic states were searched for at both minima's structures, and not at the other points. The points take a looser SCF tolerance than the default, which moved a test's energy by under 0.2 meV. Where the carrier leaves its orbital on the defect, the difference of the two curves is extended as a straight line. Levels have Kumagai and Oba's correction (Phys. Rev. B 89, 195205), and count from that method's own band edges. The ions beyond the cell are added, as a second vibration that a point charge displaces, to the relaxation energies, Huang–Rhys factors, light, barriers and cross-sections. Cross-sections follow Alkauskas, Yan and Van de Walle (Phys. Rev. B 90, 075202), on each method's anharmonic curves. All take HSE06's electron–phonon coupling with the bands within 26 meV of the edge, uncorrected for the cell's charge, and a point charge's Sommerfeld factor at HSE06's harmonic mean mass. That analysis is by our own code. There is no spin–orbit coupling, dispersion term, vibrational entropy or narrowing of the gap by vibrations.", "lab_check": {"result": "This kind missed most of the marks that were set before it was compared with measurements. Only its levels passed. The figures are HSE06's, mostly for Si, Ge and GaN, and no gate oxide or silicon nitride was checked.", "levels": "Passed in HSE06 and DD-r²SCAN, and missed in the other two. 55 of 57 were found, and missed by 0.13 eV on average (10% of the gap), and by up to 0.67. DD-r²SCAN's missed by 0.13, HISS's by 0.18 and r²SCAN's by 0.28. Differences within a host missed by 0.14 eV, which is 90% of their mean size, though those over 0.2 eV had the right sign in 93% of pairs. The only three in oxides (Ga₂O₃ and ZnO) were all about 0.4 eV too shallow (34 to 71% of their depth). HSE06's gaps of GaN and AlN are 8% too narrow, and the other hybrids' 5 to 16% too wide. Oxides' gaps may be further off.", "relaxation_energies": "Missed. 20 were too large by 0.17 eV on average (53% of the measured mean), as an offset and not a factor, and the other hybrids' were larger still. In GaN about 0.07 eV of that comes from how the measured ones are defined. Changes within a host were good to 28%, and those over 0.1 eV had the right sign in 96% of pairs. Ten phonon energies were 37% too low, largely as they leave out the ions beyond the cell.", "light": "Missed. All 16 energies were too low, by 0.45 eV on average (17%; DD-r²SCAN's missed by 12% and HISS's by 11%) and by up to 1.3 in ZnO, though changes over 0.2 eV within a host all had the right sign. Ten widths in GaN were within 11% on average, but their order was unreliable.", "cross_sections": "Missed badly. 30 of 44 got a value. The 16 that release under three times their relaxation energy were off by a median factor of 10, and by up to 10⁵. The other 14 were off by a median factor of about 6,000, and by up to 10¹⁰ or more, nearly all too low, as were all 7 at attractive centres.", "barriers": "Missed. The cross-sections' own had a value for only 11, which missed by 0.02 eV on average, or as much as their size. Of the 16 classical barriers on the curves, 8 were under 0.1 eV, and the rest were 0.12 to 2.3 eV. So a high barrier or a small cross-section here doesn't show that the real capture is slow."}, "known_error": "A random sample, of 69 levels of 25 defects, was repeated in HSE06 in a cell about twice as large, at one k-point. In gaps over 2 eV the levels moved by 0.3% of the gap on average, the relaxation energies by 1.5% of their mean and the barriers by 5% of theirs. In narrower gaps those were 1.3%, 7% and 27%, the last mostly in a few cases. Cross-sections typically moved under twofold, but at worst by over 10⁵ (in Ge). By the later, fuller set of those repeats, about one in nine distances between the minima, and one in seven Huang–Rhys factors, moved by 10% or more. Searching 26 crossings in all coordinates changed their barriers by about 20% of their mean, and lowered 5 by over 0.1 eV. In a small cell, VASP's HSE06 repeated 172 sums of the two relaxation energies to 0.3% of their mean in the wider gaps, and to 0.5% in the narrower. In one more it ended in another electronic state, and was 55% higher. A barrier that rests on an extended curve is rough. Searching 61 defects again, with three times the random moves, found a lower state at 7 of their 183 stable charges (4%).", "definitions": "Q is the mass-weighted distance along the straight line from the higher charge's minimum (x = 0) to the lower's (x = 1). A charge's relaxation energy is its energy at the other's structure above its own minimum. Its phonon energy is from the cell's curvature along Q about that minimum, and its Huang–Rhys factor counts the phonons in its relaxation. A barrier on the curves is the least classical energy at which the two states meet, with the carrier at its band's edge. Tunnelling or a crossing off the line can make a real activation energy far lower, and a repulsive centre's field adds to it. Marcus's is (released − λ)²/4λ, for the mean relaxation energy λ, where the two are within twofold. A capture is inverted if it releases more than the final charge's relaxation energy. Light's energies are vertical ones, between the level and that band's edge. They're given where they lie in the gap and both charges keep the carrier on the defect, and don't show that it glows. A width is at half height, for a Gaussian. It takes one vibration along the line for all those in the cell, and so is narrower than they would give wherever soft and stiff ones both take part. A cross-section is for direct capture by many phonons alone, into one final structure, and is the coefficient over √(3kT/m), with the density-of-states mass. It leaves out capture through excited or hydrogen-like states, other vibrations, Auger capture and light, so a real one can be far larger. The carrier is taken to be in its band, though many oxides trap holes by themselves. A host's atom between the sites, with an empty site beside it, has sometimes just swung aside by about 1 Å, with its bonds whole. A small v is a vacancy.", "notes_with_values_in_HSE06_unless_they_name_another_method": ["Some of these results are doubtful; see the notes after them."], "band_gap_eV": {"HSE06": 5.59, "DD-r²SCAN": 6.65, "HISS": 6.62, "r²SCAN": 4.91}, "level_above_valence_band_eV": {"HSE06": 5.07, "DD-r²SCAN": 5.6, "HISS": 5.71, "r²SCAN": 4.42}, "distance_between_the_minima_u½Å": {"HSE06": 1.79, "DD-r²SCAN": 1.82, "HISS": 1.8, "r²SCAN": 1.8}, "longest_move_of_an_atom_Å": {"HSE06": 0.21, "DD-r²SCAN": 0.22, "HISS": 0.21, "r²SCAN": 0.21}, "part_of_each_relaxation_energy_from_ions_beyond_the_cell_eV": 0.2, "states": [{"charge": 2, "net_spin_μB": 0, "structure_in_HSE06": "One Si lies on a 4-fold site of Al, with 4 N at 1.76 to 1.82 Å. One Si lies on a 4-fold site of Al, with 4 N at 1.76 to 1.83 Å. Those two atoms are 3.06 Å apart.", "relaxation_energy_eV": {"HSE06": 1.56, "DD-r²SCAN": 1.7, "HISS": 1.72, "r²SCAN": 1.57}, "phonon_energy_meV": {"HSE06": 60, "DD-r²SCAN": 62, "HISS": 63, "r²SCAN": 60}, "Huang_Rhys_factor": {"HSE06": 24.0, "DD-r²SCAN": 26.0, "HISS": 26.0, "r²SCAN": 25.0}}, {"charge": 1, "net_spin_μB": 1, "structure_in_HSE06": "One Si lies on a 4-fold site of Al, with 4 N at 1.77 to 1.79 Å. One Si lies on a 4-fold site of Al, with 4 N at 1.80 to 1.89 Å. Those two atoms are 3.16 Å apart.", "relaxation_is_a_rough_one_from_an_extended_curve_in": "HSE06, DD-r²SCAN, HISS and r²SCAN", "relaxation_energy_eV": {"HSE06": 1.17, "DD-r²SCAN": 1.41, "HISS": 1.42, "r²SCAN": 1.17}, "phonon_energy_meV": {"HSE06": 54, "DD-r²SCAN": 58, "HISS": 59, "r²SCAN": 54}, "Huang_Rhys_factor": {"HSE06": 20.0, "DD-r²SCAN": 23.0, "HISS": 22.0, "r²SCAN": 20.0}}], "electron_capture": {"reaction": "Si_Al–Si_Al(+2) + e⁻ → Si_Al–Si_Al(+1)", "centre": "attractive", "energy_released_eV": {"HSE06": 0.53, "DD-r²SCAN": 1.05, "HISS": 0.91, "r²SCAN": 0.48}, "barrier_rests_on_an_extended_curve_in": "HSE06, DD-r²SCAN, HISS and r²SCAN", "barrier_on_the_curves_eV": {"DD-r²SCAN": 0.02, "HISS": 0.05}, "Marcus's_barrier_eV": {"HSE06": 0.13, "DD-r²SCAN": 0.04, "HISS": 0.07, "r²SCAN": 0.14}, "absorbed_light_that_frees_the_carrier_eV": {"HSE06": 2.08, "DD-r²SCAN": 2.75, "HISS": 2.63, "r²SCAN": 2.05}, "doubts_on_the_cross_section": "A value over 1.4e-13 cm² passes what s-wave scattering allows at 300 K, so it only shows that the capture is very fast.", "direct_multiphonon_cross_section_at_300_K_cm²": {"HSE06": 2.3e-13, "DD-r²SCAN": 2.4e-12, "HISS": 1.1e-12, "r²SCAN": 1.4e-13}, "its_range_among_the_hybrids_in_decades": 1.0, "in_HSE06": {"coupling_eV_per_u½Å": 0.28, "coupling_taken_at": "Si_Al–Si_Al(+1)", "Sommerfeld_factor_at_300_K": 22.0, "coefficient_at_300_K_cm³_per_s": 5e-06, "cross_section_cm²": {"150 K": 2.9e-13, "450 K": 2.5e-13}, "its_activation_energy_near_300_K_eV": 0.0}}, "hole_capture": {"reaction": "Si_Al–Si_Al(+1) + h⁺ → Si_Al–Si_Al(+2)", "centre": "repulsive", "energy_released_eV": {"HSE06": 5.07, "DD-r²SCAN": 5.6, "HISS": 5.71, "r²SCAN": 4.42}, "barrier_on_the_curves_eV": {"DD-r²SCAN": "over 2.5", "HISS": "over 2.5"}, "Marcus's_barrier_eV": {"HSE06": "over 2.5", "DD-r²SCAN": "over 2.5", "HISS": "over 2.5", "r²SCAN": 1.7}, "emitted_light_eV": {"HSE06": 3.51, "DD-r²SCAN": 3.9, "HISS": 3.99, "r²SCAN": 2.86}, "its_width_at_0_K_eV": {"HSE06": 0.78, "DD-r²SCAN": 0.81, "HISS": 0.82, "r²SCAN": 0.78}, "doubts_on_the_cross_section": "In HSE06 the capture releases over three times its relaxation energy, where one vibration gives far too little, and other routes usually take over.", "direct_multiphonon_cross_section_at_300_K_cm²": {"HSE06": "under 1e-24", "DD-r²SCAN": "under 1e-24", "HISS": "under 1e-24", "r²SCAN": "under 1e-24"}, "in_HSE06": {"coupling_eV_per_u½Å": 0.013, "coupling_taken_at": "Si_Al–Si_Al(+1)", "Sommerfeld_factor_at_300_K": 0.0011}}, "agreement_between_methods": {"the_level_lies": {"in the gap's upper half": "HSE06, DD-r²SCAN, HISS and r²SCAN"}, "the_lower_barrier_on_the_curves_is": {"the electron's": "HSE06, DD-r²SCAN, HISS and r²SCAN"}, "the_electron's_capture_is": {"not inverted": "HSE06, DD-r²SCAN, HISS and r²SCAN"}, "the_hole's_capture_is": {"inverted": "HSE06, DD-r²SCAN, HISS and r²SCAN"}, "range_of_λ_among_the_hybrids_as_percent_of_its_mean": 14}, "atoms_in_HSE06": {"orbital_that_takes_the_carrier": "By Löwdin's projections at x = 0.5 and one k-point, which can make like atoms differ, it has 20% on Si2 (mostly p), 8% on Al4 (mostly p), 7% on Al5 (mostly p), 6% on N4 (mostly p), 6% on N5 (mostly p) and 5% on N7 (mostly s), and 12% on the half of the atoms that is furthest from the defect.", "bonds_and_near_distances_that_change_most_Å_from_+2_to_+1": ["N1–Si2 1.761 → 1.885", "Al5–N9 1.881 → 1.943", "Al1–N4 1.973 → 1.912", "Al2–N5 1.973 → 1.912", "N8–Al4 1.880 → 1.939", "Al3–N4 1.946 → 1.893"], "columns": "atom | place at x = 0, in Å from the defect's middle | move to x = 1, in Å | moments at x = 0 and 1, in μB | Bader charges likewise", "nearest_atoms": ["Si1 | 0.77 0.45 1.24 | 0.01 0.01 0.02 | 0.00 0.03 | 3.12 3.12", "Si2 | -0.77 -0.45 -1.24 | -0.17 -0.10 0.07 | 0.00 0.25 | 3.12 2.62", "N1 | 0.67 0.39 -1.81 | -0.07 -0.04 0.04 | 0.00 0.00 | -2.46 -2.44", "N2 | 0.76 2.12 0.69 | 0.01 0.01 0.01 | 0.00 0.00 | -2.46 -2.46", "N3 | 2.22 -0.40 0.69 | 0.01 0.00 0.01 | 0.00 0.00 | -2.46 -2.46", "N4 | -0.79 -2.13 -1.78 | 0.06 -0.06 -0.08 | 0.00 0.08 | -2.45 -2.50", "N6 | 0.74 0.43 3.02 | 0.02 0.01 0.03 | 0.00 0.01 | -2.45 -2.46", "N7 | -0.70 -0.40 0.59 | 0.03 0.01 0.08 | 0.00 0.06 | -2.43 -2.46", "Al2 | -2.33 0.43 -3.75 | 0.00 0.02 -0.03 | 0.00 0.01 | 2.48 2.48", "Al3 | 0.78 -3.14 -1.23 | 0.01 -0.01 -0.02 | 0.00 0.01 | 2.48 2.48", "Al4 | -2.36 -3.14 -1.23 | 0.03 0.09 0.03 | 0.00 0.09 | 2.48 2.47", "Al5 | -3.90 -0.48 -1.23 | 0.09 -0.02 0.03 | 0.00 0.09 | 2.48 2.47", "N8 | -2.34 -4.92 -1.82 | 0.00 0.04 0.01 | 0.00 0.00 | -2.48 -2.47", "N9 | -5.43 0.44 -1.82 | 0.02 -0.02 0.01 | 0.00 0.00 | -2.48 -2.47"]}, "curves_in_HSE06": {"columns": "x | Q in u½Å | the cell's energy in eV above its own minimum, of Si_Al–Si_Al(+2) | of Si_Al–Si_Al(+1). Brackets mark a point that the curve leaves out, as one charge's electrons are changing their state there or before it, and a dash one that wasn't obtained.", "points": ["-1.36 | -2.43 | 2.602 | (3.051)", "-1.00 | -1.79 | 1.402 | (1.866)", "-0.66 | -1.18 | 0.601 | (1.078)", "-0.32 | -0.57 | 0.141 | (0.624)", "0.00 | 0.00 | 0.000 | (0.472)", "0.25 | 0.45 | 0.086 | (0.423)", "0.50 | 0.89 | 0.343 | 0.235", "0.75 | 1.34 | 0.767 | 0.066", "1.00 | 1.79 | 1.357 | 0.000", "1.37 | 2.45 | 2.530 | 0.170", "1.69 | 3.02 | 3.803 | 0.613", "2.03 | 3.63 | 5.400 | 1.405", "2.39 | 4.27 | 7.316 | 2.600"]}, "host_crystal": {"primitive_cell_Å": ["3.1071 0.0000 0.0000", "-1.5536 2.6908 0.0000", "0.0000 0.0000 4.9789"], "supercell_matrix": [[-4, 0, 0], [1, -2, 2], [2, 5, 0]], "nearest_image_Å": 12.4, "means_over_directions_in_r²SCAN": {"optical_permittivity": 4.24, "static_permittivity": 8.23, "mean_longitudinal_optical_phonon_meV": 113}, "masses_of_one_band_and_valley_in_HSE06": {"electron": {"density_of_states": 0.3, "harmonic_mean": 0.3}, "hole": {"density_of_states": 1.6, "harmonic_mean": 0.64}}}, "notes_on_the_results": {"notes_with_values_in_HSE06_unless_they_name_another_method": ["Si_Al–Si_Al(+1) is never the lowest charge (a negative U), by at least 0.25 eV: +2 and 0 are equal at 4.82 eV from the valence band's edge.", "In the search for starts this pair at +2 and +1 lay above its separated parts at every Fermi level, so there it isn't bound, and would last only while they can't move."]}, "run_times": ["HSE06 relaxation and search for lower electronic states in our DFT code, 3 runs (160 atoms): 17 to 19 s each on one H100.", "HSE06 in our DFT code: both charges' relaxations, the points of both curves, and the searches for lower electronic states (160 atoms): 111 s on one H100.", "HSE06 relaxation of the perfect supercell, and band edges in the primitive cell, in our DFT code (160 atoms): 16 s on one H200.", "HSE06 electron–phonon couplings with the band edges in our DFT code (160 atoms): 59 s on one H100.", "DD-r²SCAN in our DFT code: both charges' relaxations, the points of both curves, and the searches for lower electronic states (160 atoms): 138 s on one H100.", "DD-r²SCAN relaxation of the perfect supercell, and band edges in the primitive cell, in our DFT code (160 atoms): 17 s on one H200.", "HISS in our DFT code: both charges' relaxations, the points of both curves, and the searches for lower electronic states (160 atoms): 139 s on one H100.", "HISS relaxation of the perfect supercell, and band edges in the primitive cell, in our DFT code (160 atoms): 34 s on one H200.", "r²SCAN in our DFT code: both charges' relaxations, the points of both curves, and the searches for lower electronic states (160 atoms): 448 s on 32 vCPUs (AMD EPYC 9755).", "r²SCAN relaxation of the perfect supercell, and band edges in the primitive cell, in our DFT code (160 atoms): 12 s on one H200."]}